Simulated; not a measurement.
{"formula": "RbTe2F9", "space_group": "P-1", "property": "electric field gradients and quadrupole couplings", "method": {"name": "r²SCAN+rVV10", "program": "dft", "known_error": "In our tests on 74 crystals, 83 quadrupole couplings of various elements lay typically 10% from the measured ones, and within 25% four times in five, though small ones can be far off."}, "notes": ["The gradients are for atoms at rest. Vzz is the tensor's principal value of largest size. A coupling is the size of eQVzz/h, for the isotope's tabulated quadrupole moment Q (Stone, IAEA, INDC(NDS)-0833, 2021). A site's number counts its element's sites in the structure's order.", "Spin–orbit coupling is left out, which can move the gradients at and beside Te. In our tests it moved some heavy elements' by next to nothing, and Bi's in Bi₂Se₃ by over half.", "The remaining notes are on the crystal's structure and ground state.", "The gap of a halide in r²SCAN+rVV10 is typically 25 to 35% too narrow, by our tests."], "caution": "Some of these results are doubtful; see the notes after them.", "structure": {"cell": {"a": 4.624, "b": 9.25, "c": 9.511, "alpha": 106.62, "beta": 93.85, "gamma": 96.71}, "sites": [["Rb", "2i", 0.1322, 0.2717, 0.0344], ["Te", "2i", 0.1268, 0.4049, 0.6674], ["Te", "2i", 0.3681, 0.9584, 0.6904], ["F", "2i", 0.08, 0.4264, 0.3487], ["F", "2i", 0.1587, 0.6074, 0.2012], ["F", "2i", 0.127, 0.9551, 0.8526], ["F", "2i", 0.2095, 0.7315, 0.4684], ["F", "2i", 0.2205, 0.2251, 0.7325], ["F", "2i", 0.2728, 0.0488, 0.4127], ["F", "2i", 0.3273, 0.5409, 0.856], ["F", "2i", 0.3783, 0.904, 0.1529], ["F", "2i", 0.4984, 0.7925, 0.7401]], "relaxed_in": "r²SCAN+rVV10", "starting_structure": "a guess, made by putting other elements into another crystal's structure, and relaxing or resizing it with learned potentials"}, "values": {"sites": {"Rb": {"Vzz_1e21_V_per_m2": 2.68, "asymmetry": 0.86, "Vzz_axis": "at 86° to its shortest bond (to F)", "isotope": "87Rb", "quadrupole_coupling_size_MHz": 8.64, "highest_NQR_line_MHz": 4.82}, "Te1": {"Vzz_1e21_V_per_m2": -42.0, "asymmetry": 0.02}, "Te2": {"Vzz_1e21_V_per_m2": -40.6, "asymmetry": 0.41}, "F1": {"Vzz_1e21_V_per_m2": 12.9, "asymmetry": 0.13}, "F2": {"Vzz_1e21_V_per_m2": 18.1, "asymmetry": 0.04}, "F3": {"Vzz_1e21_V_per_m2": 12.0, "asymmetry": 0.24}, "F4": {"Vzz_1e21_V_per_m2": 13.6, "asymmetry": 0.16}, "F5": {"Vzz_1e21_V_per_m2": 13.3, "asymmetry": 0.15}, "F6": {"Vzz_1e21_V_per_m2": 12.0, "asymmetry": 0.06}, "F7": {"Vzz_1e21_V_per_m2": 13.0, "asymmetry": 0.12}, "F8": {"Vzz_1e21_V_per_m2": 17.2, "asymmetry": 0.08}, "F9": {"Vzz_1e21_V_per_m2": 17.1, "asymmetry": 0.15}}}, "ground_state": {"method": "r²SCAN+rVV10", "program": "dft", "energy_above_hull_meV_per_atom": 0, "magnetic_order": "none"}, "notes_on_the_results": {"notes": ["Where the asymmetry is near 1, Vzz's sign and axis say little."]}, "run_times": {"this_property": ["r²SCAN+rVV10 single point with electric field gradients (24 atoms, 112 k-points): 19 s on 16 vCPUs (Intel Xeon)."]}}